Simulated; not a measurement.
{"formula": "C5H6N4OS", "space_group": "C2/c", "property": "spin–orbit splittings at the band edges", "method": {"name": "r²SCAN with spin–orbit coupling", "program": "dft", "known_error": "In our tests on 11 semiconductors with no atom heavier than tellurium, r²SCAN's split-off energies were typically 5% under the measured ones (in Carrier and Wei, arXiv:cond-mat/0403409), while its gaps are usually too narrow, and its spin splittings have had only one test against measurement (Sakano et al., arXiv:1205.3005)."}, "notes": ["The bands, and so the gap, were made self-consistent with spin–orbit coupling, with no atom moved.", "The crystal has an inversion, which with time reversal keeps every level twofold, so no band's spins are split.", "Coordinates of k are in the reciprocal axes of the conventional cell.", "The remaining notes are on the crystal's structure and ground state.", "In a crystal of molecules, the gap in r²SCAN+rVV10 was typically 35 to 45% narrower than by G₀W₀ in our tests."], "values": {"r²SCAN_gap_without_the_coupling_eV": 2.6, "r²SCAN_gap_with_the_coupling_eV": 2.6, "valence_top_at": "Γ", "conduction_bottom_at": "zone-boundary point k = (1, 0, 0)", "valence_spin_splitting_meV": 0, "valence_spin_splitting_coefficient_α_eV_Å": 0, "conduction_spin_splitting_meV": 0, "conduction_spin_splitting_coefficient_α_eV_Å": 0}, "structure": {"cell": {"a": 15.091, "b": 7.566, "c": 12.199, "beta": 102.13}, "sites": [["C", "8f", 0.1142, 0.1306, 0.0442], ["C", "8f", 0.1347, 0.1738, 0.8549], ["C", "8f", 0.1806, 0.383, 0.39], ["C", "8f", 0.1953, 0.0347, 0.0571], ["C", "8f", 0.2401, 0.0137, 0.9683], ["H", "8f", 0.0312, 0.2786, 0.9186], ["H", "8f", 0.0439, 0.467, 0.132], ["H", "8f", 0.1014, 0.3996, 0.5803], ["H", "8f", 0.1053, 0.2372, 0.7756], ["H", "8f", 0.1282, 0.3076, 0.3356], ["H", "8f", 0.2377, 0.0567, 0.7283], ["O", "8f", 0.0574, 0.4069, 0.6305], ["N", "8f", 0.0897, 0.2, 0.9379], ["N", "8f", 0.1827, 0.418, 0.4971], ["N", "8f", 0.2097, 0.0822, 0.8648], ["N", "8f", 0.2479, 0.0502, 0.6466], ["S", "8f", 0.051, 0.1601, 0.1408]], "relaxed_in": "r²SCAN+rVV10", "starting_structure": "a measured one from the Crystallography Open Database"}, "ground_state": {"method": "r²SCAN+rVV10", "program": "dft", "energy_above_hull_meV_per_atom": 126, "magnetic_order": "none"}, "notes_on_the_results": {"notes": ["Without the coupling, neither edge is a threefold level that lies clear of the other bands, so no split-off energy is given.", "The remaining notes are on the crystal's structure and ground state.", "Its volume ends 5% smaller than in the measured structure from which it began. The calculation leaves out thermal and zero-point expansion."]}, "run_times": {"this_property": ["r²SCAN single point, 2 runs (68 atoms): 11 s (18 k-points) and 23 s (64 k-points) on 16 vCPUs (Intel Xeon).", "r²SCAN single point with band energies, 2 runs (68 atoms, 18 k-points): 15 s (bands at 10 k-points) and 40 s (bands at 52 k-points) on 16 vCPUs (Intel Xeon).", "r²SCAN+SOC single point with band energies (68 atoms, 18 k-points, with a search for the band edges over many further k-points): 52 s on 16 vCPUs (Intel Xeon).", "Together these used 38 vCPU-minutes."]}}